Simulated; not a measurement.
{"what": "Decomposition of NbCl3 in the gas", "formula": "NbCl3", "about": "The first step by which one uncharged molecule falls into two, in the gas, which competes with atomic layer deposition. Routes of several steps, chains of radicals, reactions between molecules and those on surfaces weren't searched, and any of them can be far faster. The molecule is a precursor, a co-reactant or a possible by-product of a cycle that deposits a conductor, and may never have been made. Formulas show which atoms are joined, and no multiple bonds.", "method": {"program": "The DFT code, in Gaussian basis sets, with all electrons and scalar relativity (X2C), but for the values that are marked as in plane waves.", "search": "The learned potential OrbMol-v2 searched each species' shapes, conformers and spins. It also ranked the breaking of every bond outside a ring, and the usual eliminations, in which an atom or group moves through a ring of up to six to another that then leaves. It sought the saddles of up to six with low products. DFT followed the loss of each ligand from a metal, and what the potential found likeliest of the rest. Retro-ene steps, those that break two bonds of a ring, and most within one alkyl group weren't searched.", "structures": "The lowest few forms of each low spin, and the saddles, were relaxed in PBE0-D3(BJ), which also gave the harmonic vibrations. That used x2c-TZVPPall on C and H, and the energies' basis on other atoms.", "energies": "Single points on those structures, each with a search for lower electronic states, in x2c-TZVPPall (quadruple zeta from K on) with added diffuse functions, and with no counterpoise correction. Open shells are unrestricted, and so is a singlet where that lowers it. Each species has the spin that is lowest in ωB97M-V, which is the main method, and a saddle has the molecule's. ωB97M(2) is a double hybrid, which can fail badly for a partly filled d shell.", "CCSD(T)": "On restricted Hartree–Fock orbitals, in x2c-TZVPPall, plus MP2's change on going to x2c-QZVPPall with added diffuse functions. Hf to Hg instead have cc-pwCVTZ-PP and cc-pwCVQZ-PP, with core potentials. The valence is correlated, with any shells just under it. It isn't extrapolated to a complete basis.", "plane_waves": "Four functionals that are used on metals' surfaces are shown for comparison, and enter no rate. They are PAW single points on the same structures and spins, with 10 Å or more between periodic images, and cutoffs centred on 510 or 570 eV. RPBE has no dispersion, and optB88-vdW is close kin to rev-vdW-DF2, so their agreement shows little.", "thermal_terms": "An ideal gas of rigid rotors with unscaled harmonic vibrations, in one conformer. The entropy of modes under about 100 cm⁻¹ is damped by Grimme's formula. All the methods share these terms, and the spin–orbit shift.", "charges_and_bond_orders": "Intrinsic charges come from the DFT code's own form of intrinsic atomic orbitals, and bond orders are Wiberg–Mayer indices in similar orbitals.", "rates": "A channel with a saddle has transition-state theory's rate, with no tunnelling. One without is a rough ceiling, as no path was calculated: the equilibrium constant, times the rate at which its products would rejoin at every collision of hard spheres 5 Å across. That ceiling and kT/h cap every channel. A barrier to rejoining, a change of spin or the need to line up can make the real rate lower by powers of ten. Each is then slowed to 100 Pa of N2 by Lindemann and Hinshelwood's formula, with strong collisions and harmonic states. They're forward rates alone, and an error of 10 kJ/mol changes one 8-fold at 300 °C. The shared entropies' error can be tenfold too, and isn't in the spread."}, "check_against_measurements": "On 30 measured transition metals' bond enthalpies (nearly all to F, Cl or methyl, and none of them to Zr or Hf), ωB97M-V is off by a mean of 18 kJ/mol (4.8%), and passes the marks that were set beforehand. Those had too few cases like this molecule's fastest channel to check it. Against 5 measured rates of silanes' and aluminium alkyls' eliminations at high pressure, the rates were off by a mean factor of 18.1 in ωB97M-V, 19.8 in PBE0-D3(BJ) and 86.0 in r²SCAN-D4. As free-energy barriers, in ωB97M-V, 8 differences between them of over 0.2 eV (0.68 on average) were 29% off, and 100% had the right sign. So ωB97M-V missed our pass mark (tenfold, with differences under 50% off and 85% right in sign). No transition metal's rate was checked, nor the slowing at low pressure.", "searched": {"starts_of_the_molecule": 42, "channels_ranked_by_the_learned_potential": 2, "saddles_sought": 0, "saddles_that_it_found": 0}, "channels": [{"reaction": "NbCl3 → NbCl2 + Cl", "how": "a ligand leaves the metal", "products_less_the_molecule": {"enthalpy_at_298_K_kJ_per_mol": {"ωB97M-V": 420.3, "PBE0-D3(BJ)": 418.0, "r²SCAN-D4": 426.9, "ωB97M(2)": 414.3, "CCSD(T)": 408.9}, "agreement": "They agree on its sign, and span 18 kJ/mol, or 4% of ωB97M-V's.", "the_same_in_plane_waves": {"rev-vdW-DF2": 436.1, "r²SCAN+rVV10": 428.9, "optB88-vdW": 431.1, "RPBE": 409.7}, "spin–orbit_shift_within_those_kJ_per_mol (self-consistent two-component PBE0's)": -3.5, "PBE0-D3(BJ)_entropy_at_298_K_and_1_bar_J_per_mol_K": 117}, "ceiling_on_the_forward_rate_at_300_°C": {"log10_per_s_in_100_Pa_of_N2": {"ωB97M-V": -24.3, "PBE0-D3(BJ)": -24.1, "r²SCAN-D4": -24.9, "ωB97M(2)": -23.8, "CCSD(T)": -23.3}, "in_ωB97M-V": {"at_high_pressure": {"log10_per_s": -22.2, "Arrhenius_energy_kJ_per_mol": 421, "log10_of_the_prefactor_per_s": 16.1}, "log10_of_the_share_of_10_Pa_of_this_reactant_that_this_step_alone_would_split_at_equilibrium": -14.0}}}], "these_channels_together": {"conditions": "10 Pa of the vapour in 100 Pa of N2. In ωB97M-V at 300 °C the fastest is NbCl3 → NbCl2 + Cl, which has only a ceiling. It's for single molecules, with no oligomer counted.", "fastest_of_them_at_300_°C": "the same in every method", "log10_of_the_ceiling_on_the_forward_rate_per_s": {"100 °C": {"ωB97M-V": -44.1, "PBE0-D3(BJ)": -43.8, "r²SCAN-D4": -45.0, "ωB97M(2)": -43.3, "CCSD(T)": -42.6}, "200 °C": {"ωB97M-V": -32.1, "PBE0-D3(BJ)": -31.8, "r²SCAN-D4": -32.8, "ωB97M(2)": -31.4, "CCSD(T)": -30.9}, "300 °C": {"ωB97M-V": -24.3, "PBE0-D3(BJ)": -24.1, "r²SCAN-D4": -24.9, "ωB97M(2)": -23.8, "CCSD(T)": -23.3}, "400 °C": {"ωB97M-V": -18.9, "PBE0-D3(BJ)": -18.8, "r²SCAN-D4": -19.4, "ωB97M(2)": -18.5, "CCSD(T)": -18.1}}, "spread_across_methods_in_powers_of_ten": {"100 °C": 2.4, "200 °C": 1.9, "300 °C": 1.5, "400 °C": 1.3}, "°C_at_which_the_ceiling_on_the_forward_rate_reaches_0.01_per_s": {"ωB97M-V": "over 800", "PBE0-D3(BJ)": "over 800", "r²SCAN-D4": "over 800", "ωB97M(2)": "over 800", "CCSD(T)": "over 800"}, "°C_at_which_NbCl3 → NbCl2 + Cl_alone_would_split_1%_of_10_Pa_of_its_reactant_at_equilibrium": {"ωB97M-V": "over 800", "PBE0-D3(BJ)": "over 800", "r²SCAN-D4": "over 800", "ωB97M(2)": "over 800", "CCSD(T)": "over 800"}}, "species": [{"species": "NbCl3", "spin_in_ωB97M-V": "triplet", "spins_relaxed_in_DFT": ["singlet", "triplet"], "other_low_spins'_electronic_energies_over_it_kJ_per_mol": {"broken-symmetry singlet": {"ωB97M-V": 16.1, "PBE0-D3(BJ)": 22.2, "r²SCAN-D4": 16.5, "ωB97M(2)": 19.9}}, "in_PBE0-D3(BJ)": {"ligands": [{"ligand": "Cl", "count": 1, "distances_Å": {"Nb–Cl": [2.264]}, "summed_bond_order": 1.05, "intrinsic_charge_e": -0.32}, {"ligand": "Cl", "count": 2, "distances_Å": {"Nb–Cl": [2.283]}, "summed_bond_order": 1.01, "intrinsic_charge_e": -0.35}], "centre's_charge_e": {"intrinsic": 1.02, "Bader": 1.74}, "dipole_moment_D": 0.95, "highest_filled_level_eV": -6.39, "orbital_gap_eV": 2.85, "zero_point_energy_kJ_per_mol": 8.4, "entropy_at_298_K_J_per_mol_K": 355, "atoms_Å": "Nb 0.000 0.000 0.000; Cl 0.502 1.075 1.929; Cl -1.955 0.233 -1.155; Cl 1.372 -1.476 -1.072"}}, {"species": "NbCl2", "spin_in_ωB97M-V": "quartet", "spins_relaxed_in_DFT": ["doublet", "quartet"], "other_low_spins'_electronic_energies_over_it_kJ_per_mol": {"broken-symmetry doublet": {"ωB97M-V": 50.0, "PBE0-D3(BJ)": 57.0, "r²SCAN-D4": 48.2, "ωB97M(2)": 59.5}}, "in_PBE0-D3(BJ)": {"ligands": [{"ligand": "Cl", "count": 2, "distances_Å": {"Nb–Cl": [2.291]}, "summed_bond_order": 0.98, "intrinsic_charge_e": -0.39}], "centre's_charge_e": {"intrinsic": 0.77, "Bader": 1.26}, "atoms_Å": "Nb 0.000 0.000 0.000; Cl -0.371 1.397 1.778; Cl 0.955 -1.544 -1.397"}}, {"species": "Cl", "spin_in_ωB97M-V": "doublet"}], "relaxed_again_in_plane_waves": {"method": "From the same search, relaxed in rev-vdW-DF2 with the spin held, and with vibrations by finite differences. Its entropy is harmonic, at 1 bar, with softer modes raised to 50 cm⁻¹.", "species": [{"species": "NbCl3", "in_rev-vdW-DF2": {"spin": "triplet", "entropy_at_298_K_J_per_mol_K": 365, "wavenumbers_cm⁻¹_(imaginary_as_negative)": "46 66 100 362 373 436"}, "other_low_spins'_electronic_energies_over_it_kJ_per_mol": {"singlet": {"rev-vdW-DF2": 16.6, "r²SCAN+rVV10": 18.3, "optB88-vdW": 16.6, "RPBE": 22.5}}, "the_singlet_was_relaxed_as_a_closed_shell_and_its_energy_has_opposed_spins_in": ["rev-vdW-DF2", "r²SCAN+rVV10", "optB88-vdW", "RPBE"]}]}, "run_times": ["search over shapes, conformers and spins, with the learned potential OrbMol-v2, 2 runs (3 to 4 atoms): 12 to 36 s each on 4 vCPUs (AMD EPYC, Intel Xeon).", "rev-vdW-DF2 relaxations and vibrations in plane waves, in the DFT code (4 atoms): 1,547 s on 8 vCPUs (AMD EPYC).", "single points in four functionals in plane waves, in the DFT code, 6 runs (1 to 4 atoms): 110 to 1,612 s each on 8 vCPUs (AMD EPYC, Intel Xeon).", "PBE0-D3(BJ) relaxations and vibrations, in the DFT code, 3 runs (1 to 4 atoms): 5 to 1,733 s each on 4 vCPUs (AMD EPYC).", "single points in four functionals, with PBE0's charges and bond orders, in the DFT code, 5 runs (1 to 4 atoms): 4 to 231 s each on 4 vCPUs (AMD EPYC).", "survey of the ways to fall apart, with the learned potential OrbMol-v2 (4 atoms): 23 s on 4 vCPUs (Intel Xeon).", "PBE0 single points without and with spin–orbit coupling, in the DFT code, 3 runs (2 to 4 atoms): 3 to 52 s each on 4 vCPUs (AMD EPYC).", "CCSD(T) in a triple-zeta basis, and MP2 in a quadruple-zeta one, in the DFT code, 2 runs (3 to 4 atoms): 58 to 165 s each on 8 vCPUs (AMD EPYC).", "CCSD(T) in a triple-zeta basis, and MP2 in a quadruple-zeta one, in the DFT code (1 atoms): 3 s on 4 vCPUs (AMD EPYC)."]}